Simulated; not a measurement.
{"material": "amorphous Mg₀.₅Ti₀.₅O₁.₂₉N₀.₁₄ on SiGe₃", "family": "amorphous insulators on silicon, germanium and other cubic channels", "design": {"channel": "SiGe3", "host": "Mg", "guest": "Ti", "share": 0.5, "nitrogen": 0.1}, "what": "one periodic stack of amorphous Mg₀.₅Ti₀.₅O₁.₂₉N₀.₁₄ and SiGe₃(001), with two interfaces", "formula": "Mg29Ti29Ge64N10O88Si24", "method": "A stack is periodic, with two abrupt interfaces on SiGe₃(001), and has no native oxide, interlayer, hydrogen or fixed charge. The insulator has just enough extra anions to take the electrons of the faces' cut bonds. The channel is an unstrained, ordered cell of eight atoms, and not a random alloy. The insulator was melted and quenched between the faces by the learned potential PET-MAD, with every mass set to 25 u, under restraints that keep the channel whole, its back bonds free of anions, the anions apart and the film unpolarised. Then r²SCAN relaxed it for up to about eight steps at one k-point, with the channel's inner planes held, and lined up the two sides by the potentials at their atoms. The insulator's edges are medians over 6 cells of the glass alone, which PET-MAD quenched and r²SCAN relaxed. They are from PBE0 with 1/ε∞ of exact exchange, in one snapshot of PET-MAD's zero-point and 300 K vibrations. The channel's edges are HSE06's at r²SCAN's lattice, with the valence edge raised as spin–orbit coupling raises r²SCAN's. The code is our DFT code, but for the channel's lattice and spin–orbit shift and the glass's ε∞, which are VASP's.", "check_against_measurements": {"summary": "This method failed its check, against internal photoemission from one group on 12 channels and photoemission from seven groups on silicon. Between channels, a change in the insulator's conduction edge over the channel's valence edge was 0.68 eV off (root mean square), where 0.5 was allowed and predicting no change gives 0.70. A change of insulator was 0.69 eV off for electrons, against 0.64, and 0.87 for holes, against 0.92. Without silica, both were about twice as far off as predicting no change. Against internal photoemission, the conduction edges of insulators other than silica lay 0.5 eV too low on silicon, on average, and 0.5 eV too high on germanium. Barriers for holes were 0.7 eV too high on average, and Al₂O₃'s and HfO₂'s on silicon 0.9 to 2.3 eV too high. Nine of the alloy channels weren't compared, SiGe among them. The channel's gap, which the barrier for electrons subtracts, is unchecked, as are the density, the permittivity and the bonds.", "properties": {}}, "caveats": ["The potential feels no long-range field, and it sets where the ions near the interface end up, and so the interface's dipole. Melting eight pairs again in r²SCAN moved their mean barriers by up to 0.7 eV, and the standard errors leave that out.", "A stack has a gap if r²SCAN gives it over 0.3 eV at its one k-point. The others are averaged in, and the mean is unsound if they are the majority.", "By our own rule, a cell is partly crystallised if its cations' strongest Bragg peak is over half a perfect crystal's. Glassy ones have 0.15 to 0.4 of it, and some lie between.", "The hybrid's gaps of these glasses can miss those of real films by about 2 eV either way. Silica's is 9.9 eV against a measured 8.9 (Afanas'ev and Stesmans, 2000)."], "this_stack": {"electron_barrier_ev": 0.904, "hole_barrier_ev": 3.032, "r2scan_gap_at_one_k_point_ev": 0.917}, "mean_of_all_stacks": {"electron_barrier_ev": 1.401, "hole_barrier_ev": 2.536, "percent_with_a_gap": 100.0}, "partly_crystallised": false, "strongest_bragg_peak_of_the_cations": 0.197, "mean_atom_of_the_channel_faces": {"bonds_to_insulator_anions": 2.0, "bonds_to_insulator_cations": 0.125, "bonds_along_the_face": 0.0, "share_with_under_four_bonds": 0.0}, "largest_force_left_ev_angstrom": 0.168, "quench_ps": 13.8, "structure_from_learned_potential": {"lattice_angstrom": [[11.229, 0.0, 0.0], [0.0, 11.229, 0.0], [0.0, 0.0, 32.077]], "sites_fractional": [["Ge", 0.0538, 0.0156, 0.445], ["Ge", 0.2392, 0.2495, 0.4347], ["Ge", 0.962, 0.4638, 0.4353], ["Ge", 0.2776, 0.773, 0.4339], ["Ge", 0.4994, 0.9918, 0.4347], ["Ge", 0.7586, 0.2646, 0.4355], ["Ge", 0.5418, 0.5105, 0.4417], ["Ge", 0.7496, 0.7448, 0.436], ["Ge", 0.377, 0.1297, 0.3932], ["Ge", 0.3794, 0.6102, 0.3979], ["Ge", 0.8826, 0.1112, 0.4009], ["Ge", 0.8746, 0.6205, 0.3912], ["Si", 0.1154, 0.3709, 0.3916], ["Si", 0.1379, 0.8838, 0.392], ["Si", 0.6357, 0.3797, 0.3898], ["Si", 0.6355, 0.879, 0.392], ["Si", 0.2554, 0.0047, 0.3492], ["Si", 0.2457, 0.497, 0.3523], ["Si", 0.7557, 0.0026, 0.3514], ["Si", 0.7513, 0.5032, 0.3476], ["Ge", 0.994, 0.2427, 0.3511], ["Ge", 0.0052, 0.7544, 0.3517], ["Ge", 0.5032, 0.2552, 0.3505], ["Ge", 0.5019, 0.7477, 0.3525], ["Ge", 0.1264, 0.1236, 0.3063], ["Ge", 0.3736, 0.3764, 0.3063], ["Ge", 0.1264, 0.6236, 0.3063], ["Ge", 0.3736, 0.8764, 0.3063], ["Ge", 0.6264, 0.1236, 0.3063], ["Ge", 0.8736, 0.3764, 0.3063], ["Ge", 0.6264, 0.6236, 0.3063], ["Ge", 0.8736, 0.8764, 0.3063], ["Ge", 0.0014, 0.9986, 0.2616], ["Ge", 0.2486, 0.2514, 0.2616], ["Ge", 0.0014, 0.4986, 0.2616], ["Ge", 0.2486, 0.7514, 0.2616], ["Ge", 0.5014, 0.9986, 0.2616], ["Ge", 0.7486, 0.2514, 0.2616], ["Ge", 0.5014, 0.4986, 0.2616], ["Ge", 0.7486, 0.7514, 0.2616], ["Ge", 0.3736, 0.1236, 0.2178], ["Ge", 0.3736, 0.6236, 0.2178], ["Ge", 0.8736, 0.1236, 0.2178], ["Ge", 0.8736, 0.6236, 0.2178], ["Si", 0.1264, 0.3764, 0.2178], ["Si", 0.1264, 0.8764, 0.2178], ["Si", 0.6264, 0.3764, 0.2178], ["Si", 0.6264, 0.8764, 0.2178], ["Si", 0.2486, 0.9986, 0.175], ["Si", 0.2486, 0.4986, 0.175], ["Si", 0.7486, 0.9986, 0.175], ["Si", 0.7486, 0.4986, 0.175], ["Ge", 0.0014, 0.2514, 0.175], ["Ge", 0.0014, 0.7514, 0.175], ["Ge", 0.5014, 0.2514, 0.175], ["Ge", 0.5014, 0.7514, 0.175], ["Ge", 0.1264, 0.1236, 0.1313], ["Ge", 0.3736, 0.3764, 0.1313], ["Ge", 0.1264, 0.6236, 0.1313], ["Ge", 0.3736, 0.8764, 0.1313], ["Ge", 0.6264, 0.1236, 0.1313], ["Ge", 0.8736, 0.3764, 0.1313], ["Ge", 0.6264, 0.6236, 0.1313], ["Ge", 0.8736, 0.8764, 0.1313], ["Ge", 0.001, 0.9942, 0.0845], ["Ge", 0.2528, 0.2523, 0.0854], ["Ge", 0.9997, 0.4981, 0.0853], ["Ge", 0.2545, 0.7469, 0.0844], ["Ge", 0.4969, 0.0012, 0.0856], ["Ge", 0.7537, 0.2482, 0.0853], ["Ge", 0.4969, 0.498, 0.0854], ["Ge", 0.7543, 0.7502, 0.0852], ["Ge", 0.3749, 0.1284, 0.0392], ["Ge", 0.3675, 0.6112, 0.0372], ["Ge", 0.8678, 0.1129, 0.0389], ["Ge", 0.8784, 0.6224, 0.039], ["Si", 0.1298, 0.3783, 0.0423], ["Si", 0.1329, 0.8733, 0.0413], ["Si", 0.627, 0.3752, 0.0444], ["Si", 0.6244, 0.8758, 0.0447], ["Si", 0.2327, 0.0168, 0.9992], ["Si", 0.2227, 0.505, 0.9915], ["Si", 0.7148, 0.0104, 0.9972], ["Si", 0.7269, 0.5125, 0.0018], ["Ge", 0.0283, 0.2235, 0.0014], ["Ge", 0.0283, 0.7318, 0.9947], ["Ge", 0.5268, 0.2411, 0.9953], ["Ge", 0.527, 0.7246, 0.0013], ["Ti", 0.4866, 0.2484, 0.8388], ["O", 0.2429, 0.7645, 0.5778], ["O", 0.7178, 0.4738, 0.634], ["Ti", 0.9947, 0.124, 0.6484], ["O", 0.6589, 0.2498, 0.4778], ["O", 0.2831, 0.9774, 0.7315], ["O", 0.8993, 0.5847, 0.7394], ["Mg", 0.638, 0.6522, 0.5147], ["Ti", 0.6331, 0.8237, 0.6737], ["O", 0.5643, 0.9518, 0.8932], ["N", 0.8436, 0.3826, 0.463], ["Ti", 0.7133, 0.1229, 0.6792], ["O", 0.0196, 0.4627, 0.7964], ["Ti", 0.2902, 0.4566, 0.6429], ["O", 0.4289, 0.8267, 0.7906], ["Mg", 0.8962, 0.9237, 0.9206], ["O", 0.9516, 0.2845, 0.7418], ["Ti", 0.2139, 0.7747, 0.8506], ["Mg", 0.3542, 0.335, 0.9132], ["O", 0.62, 0.6531, 0.4506], ["Ti", 0.9872, 0.1861, 0.8864], ["Mg", 0.0245, 0.9969, 0.8338], ["O", 0.8849, 0.6353, 0.8336], ["Mg", 0.6271, 0.3602, 0.9028], ["Ti", 0.8846, 0.8225, 0.6343], ["Ti", 0.8567, 0.1515, 0.7541], ["O", 0.2018, 0.2417, 0.7645], ["Ti", 0.2675, 0.0539, 0.8605], ["O", 0.5084, 0.3072, 0.9457], ["O", 0.9543, 0.6836, 0.6231], ["O", 0.0344, 0.688, 0.5414], ["N", 0.8854, 0.0672, 0.8791], ["O", 0.9217, 0.0246, 0.7806], ["Mg", 0.2684, 0.8152, 0.7575], ["O", 0.303, 0.5282, 0.5367], ["O", 0.9276, 0.3918, 0.5883], ["Ti", 0.5053, 0.7159, 0.7601], ["O", 0.982, 0.7875, 0.9468], ["Ti", 0.1267, 0.3448, 0.8083], ["O", 0.6219, 0.212, 0.8641], ["O", 0.3622, 0.1844, 0.8748], ["Mg", 0.1663, 0.8518, 0.5287], ["Ti", 0.1598, 0.9506, 0.6883], ["O", 0.1278, 0.1091, 0.9853], ["O", 0.2004, 0.0371, 0.8086], ["O", 0.8731, 0.9166, 0.5825], ["O", 0.3531, 0.0765, 0.6177], ["Ti", 0.7944, 0.0631, 0.5754], ["Ti", 0.3595, 0.5091, 0.7393], ["O", 0.0271, 0.1444, 0.5963], ["Ti", 0.068, 0.3275, 0.5999], ["O", 0.6303, 0.1207, 0.9823], ["Mg", 0.6019, 0.8538, 0.5875], ["O", 0.1477, 0.1367, 0.4592], ["Ti", 0.9075, 0.6354, 0.5107], ["O", 0.8273, 0.0757, 0.523], ["O", 0.1692, 0.7344, 0.7973], ["O", 0.079, 0.8615, 0.7289], ["Ti", 0.3072, 0.1117, 0.7638], ["O", 0.4338, 0.0977, 0.8002], ["O", 0.5291, 0.3127, 0.7854], ["Ti", 0.3087, 0.1392, 0.5672], ["Ti", 0.912, 0.4074, 0.9323], ["N", 0.3342, 0.8951, 0.8669], ["Ti", 0.8482, 0.4842, 0.8506], ["O", 0.9538, 0.5339, 0.9025], ["Mg", 0.4281, 0.1894, 0.6574], ["O", 0.4998, 0.8201, 0.6385], ["Ti", 0.329, 0.4975, 0.8366], ["Mg", 0.9484, 0.7101, 0.8902], ["Mg", 0.378, 0.651, 0.5686], ["O", 0.2464, 0.439, 0.6996], ["O", 0.2978, 0.9789, 0.5441], ["O", 0.3737, 0.5902, 0.6286], ["O", 0.6555, 0.9862, 0.6627], ["O", 0.2508, 0.8525, 0.6588], ["O", 0.1992, 0.2667, 0.5621], ["O", 0.6396, 0.0201, 0.5709], ["O", 0.5766, 0.8533, 0.728], ["O", 0.7045, 0.5008, 0.8733], ["O", 0.2792, 0.6295, 0.8649], ["Mg", 0.7549, 0.7793, 0.8276], ["O", 0.6476, 0.6499, 0.6983], ["Mg", 0.8871, 0.9124, 0.5167], ["O", 0.1263, 0.0833, 0.8864], ["N", 0.3713, 0.6717, 0.7254], ["O", 0.7043, 0.287, 0.5555], ["O", 0.2595, 0.4635, 0.7832], ["O", 0.0661, 0.8291, 0.8643], ["O", 0.5392, 0.0138, 0.4869], ["Mg", 0.5933, 0.1472, 0.5238], ["O", 0.8711, 0.8003, 0.7734], ["O", 0.4259, 0.1834, 0.7212], ["O", 0.6689, 0.6759, 0.7814], ["Mg", 0.33, 0.3621, 0.5282], ["N", 0.813, 0.7638, 0.4881], ["O", 0.1384, 0.1134, 0.6839], ["O", 0.0232, 0.5524, 0.4764], ["O", 0.4563, 0.5692, 0.7911], ["O", 0.8641, 0.3295, 0.887], ["O", 0.8822, 0.0752, 0.704], ["O", 0.0043, 0.2741, 0.9472], ["O", 0.8179, 0.1591, 0.631], ["Ti", 0.6425, 0.4854, 0.6845], ["O", 0.429, 0.2097, 0.5414], ["Mg", 0.1739, 0.5925, 0.5063], ["O", 0.2293, 0.7441, 0.4847], ["O", 0.516, 0.7583, 0.5439], ["Ti", 0.5655, 0.2794, 0.7338], ["Mg", 0.5735, 0.003, 0.7661], ["Ti", 0.8632, 0.4238, 0.7548], ["Mg", 0.6988, 0.0493, 0.8676], ["Mg", 0.3152, 0.9069, 0.6049], ["N", 0.6883, 0.1448, 0.7413], ["O", 0.1264, 0.6086, 0.9791], ["Mg", 0.1152, 0.6536, 0.5967], ["O", 0.0261, 0.2325, 0.8316], ["O", 0.2717, 0.4277, 0.9545], ["O", 0.6445, 0.938, 0.8175], ["N", 0.4594, 0.4102, 0.8608], ["O", 0.1481, 0.4774, 0.6122], ["Ti", 0.5085, 0.8697, 0.8458], ["O", 0.8044, 0.8125, 0.8852], ["Mg", 0.1304, 0.288, 0.7093], ["O", 0.3051, 0.3465, 0.4688], ["O", 0.393, 0.8752, 0.4507], ["O", 0.3576, 0.3246, 0.6285], ["O", 0.604, 0.236, 0.6662], ["Mg", 0.0128, 0.6459, 0.7896], ["O", 0.5735, 0.7295, 0.8577], ["O", 0.0428, 0.9357, 0.4922], ["O", 0.7914, 0.4022, 0.8036], ["O", 0.2996, 0.9644, 0.9605], ["Mg", 0.4315, 0.8928, 0.5125], ["O", 0.6414, 0.6175, 0.984], ["O", 0.758, 0.9338, 0.9579], ["Mg", 0.6605, 0.8144, 0.9195], ["O", 0.0082, 0.9433, 0.6539], ["Mg", 0.7676, 0.321, 0.6108], ["O", 0.5121, 0.7851, 0.9515], ["Mg", 0.3729, 0.727, 0.6656], ["Ti", 0.7805, 0.6955, 0.7375], ["Ti", 0.7236, 0.3927, 0.513], ["O", 0.7262, 0.7765, 0.6227], ["Mg", 0.8413, 0.5546, 0.6004], ["O", 0.4914, 0.4339, 0.7085], ["Mg", 0.58, 0.559, 0.8355], ["N", 0.786, 0.5471, 0.5366], ["Ti", 0.9234, 0.9074, 0.7327], ["N", 0.8214, 0.8198, 0.6955], ["O", 0.0372, 0.2915, 0.6558], ["Mg", 0.4175, 0.9075, 0.9263], ["N", 0.7264, 0.3978, 0.7214], ["O", 0.2138, 0.3841, 0.8545], ["O", 0.7728, 0.4311, 0.9619], ["O", 0.5757, 0.4758, 0.496]]}, "structure_after_r2scan": {"lattice_angstrom": [[11.229, 0.0, 0.0], [0.0, 11.229, 0.0], [0.0, 0.0, 32.077]], "sites_fractional": [["Ge", 0.0499, 0.016, 0.4446], ["Ge", 0.2231, 0.2568, 0.4371], ["Ge", 0.9573, 0.4662, 0.4368], ["Ge", 0.2735, 0.7672, 0.4328], ["Ge", 0.4894, 0.9882, 0.4354], ["Ge", 0.7561, 0.2657, 0.4349], ["Ge", 0.5424, 0.5146, 0.4387], ["Ge", 0.7413, 0.7474, 0.4349], ["Ge", 0.372, 0.1369, 0.3971], ["Ge", 0.3768, 0.6095, 0.3961], ["Ge", 0.8785, 0.1107, 0.4018], ["Ge", 0.8718, 0.6232, 0.3925], ["Si", 0.1074, 0.373, 0.3913], ["Si", 0.1375, 0.8849, 0.3924], ["Si", 0.6364, 0.38, 0.3889], ["Si", 0.6288, 0.8818, 0.392], ["Si", 0.2562, 0.0073, 0.3501], ["Si", 0.2434, 0.495, 0.3513], ["Si", 0.7537, 0.0018, 0.3512], ["Si", 0.7527, 0.504, 0.3473], ["Ge", 0.9908, 0.2405, 0.3507], ["Ge", 0.0047, 0.7548, 0.3517], ["Ge", 0.5013, 0.2544, 0.3507], ["Ge", 0.5015, 0.7473, 0.3516], ["Ge", 0.1264, 0.1236, 0.3063], ["Ge", 0.3736, 0.3764, 0.3063], ["Ge", 0.1264, 0.6236, 0.3063], ["Ge", 0.3736, 0.8764, 0.3063], ["Ge", 0.6264, 0.1236, 0.3063], ["Ge", 0.8736, 0.3764, 0.3063], ["Ge", 0.6264, 0.6236, 0.3063], ["Ge", 0.8736, 0.8764, 0.3063], ["Ge", 0.0014, 0.9986, 0.2616], ["Ge", 0.2486, 0.2514, 0.2616], ["Ge", 0.0014, 0.4986, 0.2616], ["Ge", 0.2486, 0.7514, 0.2616], ["Ge", 0.5014, 0.9986, 0.2616], ["Ge", 0.7486, 0.2514, 0.2616], ["Ge", 0.5014, 0.4986, 0.2616], ["Ge", 0.7486, 0.7514, 0.2616], ["Ge", 0.3736, 0.1236, 0.2178], ["Ge", 0.3736, 0.6236, 0.2178], ["Ge", 0.8736, 0.1236, 0.2178], ["Ge", 0.8736, 0.6236, 0.2178], ["Si", 0.1264, 0.3764, 0.2178], ["Si", 0.1264, 0.8764, 0.2178], ["Si", 0.6264, 0.3764, 0.2178], ["Si", 0.6264, 0.8764, 0.2178], ["Si", 0.2486, 0.9986, 0.175], ["Si", 0.2486, 0.4986, 0.175], ["Si", 0.7486, 0.9986, 0.175], ["Si", 0.7486, 0.4986, 0.175], ["Ge", 0.0014, 0.2514, 0.175], ["Ge", 0.0014, 0.7514, 0.175], ["Ge", 0.5014, 0.2514, 0.175], ["Ge", 0.5014, 0.7514, 0.175], ["Ge", 0.1264, 0.1236, 0.1313], ["Ge", 0.3736, 0.3764, 0.1313], ["Ge", 0.1264, 0.6236, 0.1313], ["Ge", 0.3736, 0.8764, 0.1313], ["Ge", 0.6264, 0.1236, 0.1313], ["Ge", 0.8736, 0.3764, 0.1313], ["Ge", 0.6264, 0.6236, 0.1313], ["Ge", 0.8736, 0.8764, 0.1313], ["Ge", 0.0008, 0.9942, 0.0851], ["Ge", 0.2526, 0.2521, 0.0861], ["Ge", 0.0005, 0.4972, 0.0866], ["Ge", 0.2541, 0.7465, 0.0851], ["Ge", 0.4969, 0.0019, 0.0863], ["Ge", 0.7525, 0.2482, 0.0861], ["Ge", 0.4958, 0.4985, 0.086], ["Ge", 0.7532, 0.7511, 0.0867], ["Ge", 0.3745, 0.1292, 0.0397], ["Ge", 0.3663, 0.6115, 0.0373], ["Ge", 0.8664, 0.1132, 0.0396], ["Ge", 0.8779, 0.6228, 0.042], ["Si", 0.129, 0.378, 0.0432], ["Si", 0.1323, 0.8726, 0.0422], ["Si", 0.6252, 0.3749, 0.0453], ["Si", 0.6246, 0.8763, 0.0457], ["Si", 0.2315, 0.0172, 0.0009], ["Si", 0.2206, 0.5039, 0.9929], ["Si", 0.7133, 0.0119, 0.9988], ["Si", 0.727, 0.5153, 0.0055], ["Ge", 0.0264, 0.2238, 0.004], ["Ge", 0.0251, 0.7292, 0.9982], ["Ge", 0.5254, 0.243, 0.9961], ["Ge", 0.5263, 0.7265, 0.0035], ["Ti", 0.481, 0.2412, 0.8368], ["O", 0.2264, 0.7566, 0.5761], ["O", 0.7076, 0.468, 0.6335], ["Ti", 0.9829, 0.1201, 0.6484], ["O", 0.6532, 0.2481, 0.4762], ["O", 0.2738, 0.9697, 0.7323], ["O", 0.8953, 0.5884, 0.7433], ["Mg", 0.6298, 0.6529, 0.5133], ["Ti", 0.6258, 0.8139, 0.6745], ["O", 0.5607, 0.9501, 0.8941], ["N", 0.8379, 0.3837, 0.4637], ["Ti", 0.6955, 0.1181, 0.6762], ["O", 0.0124, 0.4605, 0.8017], ["Ti", 0.2747, 0.4549, 0.6407], ["O", 0.4213, 0.8173, 0.7927], ["Mg", 0.8951, 0.9216, 0.9222], ["O", 0.9482, 0.2877, 0.7422], ["Ti", 0.2189, 0.7617, 0.8533], ["Mg", 0.3518, 0.3351, 0.9129], ["O", 0.6084, 0.6602, 0.4499], ["Ti", 0.9811, 0.183, 0.8896], ["Mg", 0.0201, 0.05, 0.8238], ["O", 0.8775, 0.6344, 0.8354], ["Mg", 0.6186, 0.3541, 0.8991], ["Ti", 0.8762, 0.8141, 0.6351], ["Ti", 0.8376, 0.1623, 0.7492], ["O", 0.1926, 0.2382, 0.765], ["Ti", 0.2608, 0.0488, 0.8617], ["O", 0.507, 0.3037, 0.9453], ["O", 0.945, 0.6748, 0.6234], ["O", 0.0012, 0.7165, 0.5416], ["N", 0.8817, 0.0666, 0.8803], ["O", 0.902, 0.0398, 0.7778], ["Mg", 0.2602, 0.8105, 0.7599], ["O", 0.2969, 0.5203, 0.5395], ["O", 0.9138, 0.3842, 0.5876], ["Ti", 0.4976, 0.7106, 0.7609], ["O", 0.9651, 0.7819, 0.9518], ["Ti", 0.1237, 0.3426, 0.8086], ["O", 0.6181, 0.2056, 0.8612], ["O", 0.3592, 0.1781, 0.8737], ["Mg", 0.1527, 0.8262, 0.5235], ["Ti", 0.1479, 0.947, 0.6892], ["O", 0.1257, 0.1099, 0.9881], ["O", 0.1933, 0.0369, 0.809], ["O", 0.8611, 0.9106, 0.585], ["O", 0.3298, 0.0719, 0.6147], ["Ti", 0.7812, 0.0532, 0.5755], ["Ti", 0.3508, 0.5046, 0.7379], ["O", 0.0133, 0.1382, 0.596], ["Ti", 0.0545, 0.3195, 0.5983], ["O", 0.6267, 0.121, 0.9849], ["Mg", 0.5909, 0.8467, 0.5892], ["O", 0.1382, 0.1397, 0.4615], ["Ti", 0.8996, 0.6362, 0.5088], ["O", 0.8182, 0.0644, 0.5237], ["O", 0.1611, 0.7323, 0.8], ["O", 0.0651, 0.8659, 0.7316], ["Ti", 0.2986, 0.1064, 0.7628], ["O", 0.4275, 0.0879, 0.7973], ["O", 0.5079, 0.3048, 0.7825], ["Ti", 0.292, 0.127, 0.5627], ["Ti", 0.9079, 0.4043, 0.9331], ["N", 0.3319, 0.8935, 0.8685], ["Ti", 0.8478, 0.4799, 0.8503], ["O", 0.954, 0.5266, 0.9024], ["Mg", 0.4098, 0.1856, 0.6531], ["O", 0.494, 0.8066, 0.641], ["Ti", 0.3337, 0.4893, 0.8342], ["Mg", 0.941, 0.7009, 0.8951], ["Mg", 0.3659, 0.6488, 0.5686], ["O", 0.238, 0.4353, 0.6982], ["O", 0.2835, 0.9676, 0.5414], ["O", 0.3565, 0.5893, 0.6289], ["O", 0.6407, 0.978, 0.663], ["O", 0.2386, 0.8505, 0.6583], ["O", 0.1856, 0.2566, 0.5616], ["O", 0.6256, 0.0138, 0.5715], ["O", 0.5739, 0.8438, 0.7303], ["O", 0.7032, 0.4954, 0.8734], ["O", 0.2979, 0.6188, 0.8641], ["Mg", 0.7508, 0.7777, 0.8295], ["O", 0.6473, 0.6424, 0.7], ["Mg", 0.8879, 0.9001, 0.519], ["O", 0.1216, 0.0803, 0.8879], ["N", 0.3618, 0.6685, 0.7262], ["O", 0.6856, 0.2878, 0.5536], ["O", 0.2509, 0.4621, 0.7817], ["O", 0.0831, 0.7864, 0.8769], ["O", 0.5324, 0.0104, 0.4874], ["Mg", 0.586, 0.1475, 0.5223], ["O", 0.8562, 0.809, 0.7747], ["O", 0.4044, 0.1813, 0.7178], ["O", 0.6629, 0.6696, 0.7834], ["Mg", 0.3207, 0.3544, 0.5332], ["N", 0.8015, 0.7623, 0.4875], ["O", 0.1268, 0.1091, 0.6854], ["O", 0.0233, 0.5446, 0.4804], ["O", 0.454, 0.5601, 0.7901], ["O", 0.8582, 0.3242, 0.8884], ["O", 0.8656, 0.082, 0.7006], ["O", 0.9987, 0.2705, 0.949], ["O", 0.8025, 0.1554, 0.6289], ["Ti", 0.639, 0.48, 0.6848], ["O", 0.415, 0.2008, 0.5392], ["Mg", 0.2031, 0.5389, 0.4904], ["O", 0.2224, 0.7158, 0.4814], ["O", 0.5065, 0.7546, 0.545], ["Ti", 0.5426, 0.2715, 0.7303], ["Mg", 0.569, 0.9967, 0.7661], ["Ti", 0.8581, 0.4257, 0.7548], ["Mg", 0.6951, 0.0454, 0.8673], ["Mg", 0.2827, 0.9031, 0.6022], ["N", 0.6691, 0.1421, 0.7384], ["O", 0.1222, 0.6066, 0.9813], ["Mg", 0.0982, 0.6448, 0.5905], ["O", 0.024, 0.2279, 0.8335], ["O", 0.2689, 0.4273, 0.9551], ["O", 0.6391, 0.9359, 0.8181], ["N", 0.4607, 0.4014, 0.86], ["O", 0.1323, 0.4708, 0.6101], ["Ti", 0.5053, 0.8668, 0.8469], ["O", 0.8027, 0.8121, 0.8868], ["Mg", 0.1218, 0.2837, 0.7091], ["O", 0.2607, 0.3661, 0.4744], ["O", 0.3848, 0.8701, 0.4527], ["O", 0.3479, 0.3263, 0.6256], ["O", 0.5839, 0.2302, 0.6645], ["Mg", 0.01, 0.6412, 0.7934], ["O", 0.5728, 0.7279, 0.8591], ["O", 0.0381, 0.9305, 0.4907], ["O", 0.7861, 0.3989, 0.8033], ["O", 0.2964, 0.9692, 0.9609], ["Mg", 0.427, 0.8901, 0.5133], ["O", 0.6401, 0.6184, 0.9873], ["O", 0.7548, 0.939, 0.9584], ["Mg", 0.6586, 0.8172, 0.9213], ["O", 0.9979, 0.9403, 0.6554], ["Mg", 0.754, 0.3167, 0.6079], ["O", 0.5108, 0.7862, 0.9535], ["Mg", 0.3581, 0.7247, 0.6659], ["Ti", 0.7737, 0.6959, 0.7397], ["Ti", 0.7142, 0.3943, 0.5114], ["O", 0.7175, 0.7682, 0.624], ["Mg", 0.8287, 0.5508, 0.5993], ["O", 0.4865, 0.4306, 0.7077], ["Mg", 0.5828, 0.56, 0.8344], ["N", 0.7782, 0.5452, 0.5357], ["Ti", 0.9095, 0.9104, 0.7329], ["N", 0.8154, 0.817, 0.696], ["O", 0.0289, 0.285, 0.655], ["Mg", 0.4151, 0.9075, 0.9279], ["N", 0.7262, 0.3908, 0.7206], ["O", 0.2161, 0.377, 0.8535], ["O", 0.7797, 0.4363, 0.9661], ["O", 0.5689, 0.4769, 0.4934]]}, "definitions": "The barrier for holes is the channel's valence edge less the insulator's, and that for electrons is the insulator's conduction edge less the channel's. By our own rule, the glass's valence edge passes over one filled level for every 20 anions, which in oxides usually puts it 0.2 to 0.7 eV under the highest, and with nitrogen can put it further. Its conduction edge passes over up to as many empty levels that are spread over fewer than ten atoms.", "run_times": ["r²SCAN and HSE06 on the channel's crystal in our DFT code (8 atoms): 227 s on 16 vCPUs (AMD EPYC).", "melt, quench and vibrations of the glass with PET-MAD, 6 runs (112 atoms): 2,342 to 2,683 s each on 4 vCPUs (AMD EPYC).", "r²SCAN relaxation of the glass in our DFT code, 6 runs (112 atoms): 168 to 383 s each on 16 vCPUs (AMD EPYC, Intel Xeon).", "levels of the glass in our DFT code, once with HSE06 and twice with dielectric-dependent PBE0, 6 runs (112 atoms): 329 to 801 s each on 16 vCPUs (AMD EPYC, Intel Xeon).", "melt and quench of the insulator on the channel with PET-MAD, 10 runs (244 atoms): 543 to 1,550 s each on 16 vCPUs (AMD EPYC, Intel Xeon).", "r²SCAN relaxation of the stack in our DFT code, 10 runs (244 atoms): 250 to 735 s each on 16 vCPUs (AMD EPYC, Intel Xeon)."]}